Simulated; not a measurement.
{"formula": "Sc14ZrAl", "space_group": "Amm2", "property": "relaxed structure and formation energy", "method": {"name": "r²SCAN", "program": "dft", "known_error": "On alloys and other crystals with few anions or none in our tests, it missed measured formation enthalpies by 0.05 eV per atom and volumes by 1.5% on average. Its competing phases and elements may have used any of our builds. Put on one zero, their energies agreed within 0.13 meV per atom in nine of ten, but about one magnetic run in fifty ended in another state."}, "notes": ["A learned potential took the relaxation's first steps, and DFT finished it. No distortion of lower symmetry was looked for, except any that an order of spins or orbitals brings, so the crystal may be unstable against one.", "The hull is built from a list of measured and predicted phases of these elements, in the same method. Most of those were relaxed by a learned potential and then loosely by DFT, which in a few left the potential's cell as it was.", "In our tests the cohesive energies of 22 transition metals missed by 0.4 eV per atom on average, and a compound carries its elements' errors in proportion.", "The states at the Fermi level are averaged over about 0.1 eV.", "A label such as Sc1 counts that element's sites, in the structure's order.", "The formation energy is relative to hcp Sc (ferromagnetic in r²SCAN, unlike the real metal; the moments lower that metal by about 40 meV per Sc atom), ω-Zr (lower in r²SCAN than its usual form) and fcc Al.", "Our list of phases has no other structure of this formula, so none was compared."], "caution": "Some of these results are doubtful; see the notes after them.", "structure": {"cell": {"a": 9.965, "b": 7.673, "c": 10.092}, "sites": [["Sc", "2a", 0, 0, 0], ["Sc", "2a", 0, 0, 0.4479], ["Sc", "4c", 0.2282, 0, 0.2203], ["Sc", "4c", 0.2794, 0, 0.6551], ["Sc", "4d", 0, 0.2032, 0.7203], ["Sc", "4e", 0.5, 0.2087, 0.1574], ["Sc", "8f", 0.2595, 0.2096, 0.9358], ["Zr", "2b", 0.5, 0, 0.4232], ["Al", "2b", 0.5, 0, 0.879]], "relaxed_in": "r²SCAN", "before_relaxation": {"source": "a calculated one from the Alexandria database", "space_group": "Amm2", "cell": {"a": 9.877, "b": 7.667, "c": 10.018}, "sites": [["Sc", "2a", 0, 0, 0], ["Sc", "2a", 0, 0, 0.4509], ["Sc", "4c", 0.2277, 0, 0.2232], ["Sc", "4c", 0.2786, 0, 0.6596], ["Sc", "4d", 0, 0.2012, 0.7204], ["Sc", "4e", 0.5, 0.2076, 0.1622], ["Sc", "8f", 0.2599, 0.2087, 0.941], ["Zr", "2b", 0.5, 0, 0.4278], ["Al", "2b", 0.5, 0, 0.8837]]}}, "values": {"formation_energy_eV_per_atom": -0.003, "energy_above_hull_meV_per_atom": 72, "cohesive_energy_eV_per_atom": 4.11, "band_gap_eV": 0.0, "states_at_fermi_level_per_eV_per_atom": 0.97, "unenhanced_sommerfeld_coefficient_mJ_per_K2_per_mol_of_atoms": 2.29, "density_g_per_cm3": 3.22, "volume_Å3_per_atom": 24.11, "magnetic_order": "ferrimagnetic", "kind_of_order_is_decided_in_this_method": false, "net_moment_μB_per_formula_unit": 1.42, "dimensions_of_bonding": 3, "is_polar": true, "nearest_neighbours_Å": {"Sc–Al": 2.94, "Sc–Sc": 3.11, "Sc–Zr": 3.12}, "neighbours": {"Sc1": "10 Sc (4 at 3.11, 4 at 3.18 and 2 at 3.22 Å)", "Sc2": "12 Sc at 3.16 to 3.48 Å", "Sc3": "10 Sc at 3.13 to 3.31 Å and 1 Zr at 3.40 Å", "Sc4": "9 Sc at 3.14 to 3.48 Å, 1 Al at 3.15 Å and 1 Zr at 3.21 Å", "Sc5": "11 Sc at 3.12 to 3.38 Å", "Sc6": "2 Zr at 3.12 and 3.25 Å, 9 Sc (7 at 3.14 to 3.28 and 2 at 3.75 Å) and 2 Al at 3.16 and 3.23 Å", "Sc7": "1 Al at 2.94 Å, 10 Sc at 3.11 to 3.75 Å and 1 Zr at 3.27 Å", "Zr": "12 Sc at 3.12 to 3.40 Å", "Al": "10 Sc at 2.94 to 3.23 Å"}, "shortest_distances_of_other_pairs_Å": {"Zr–Al": 3.86}, "lowest_mixture_of_other_formulas": [{"formula": "Sc", "share_of_atoms": 0.68}, {"formula": "Sc3Al", "space_group": "P6_3/mmc", "share_of_atoms": 0.25, "formation_energy_eV_per_atom": -0.295, "structure_is_from": "the Materials Project"}, {"formula": "ScZr8", "space_group": "P6/mmm", "share_of_atoms": 0.07, "formation_energy_eV_per_atom": -0.02, "structure_is_by_analogy": true}], "energy_above_that_mixture_meV_per_atom": 72}, "notes_on_the_results": {"notes": ["The magnetic order is undecided, since the lowest states are too close to rank with confidence. DFT often gives a metal weak moments that the real one lacks, so this one's may not be real."]}, "run_times": {"relaxation_and_ground_state": ["The learned potential PET-MAD, first guess at the structure, which DFT may not use (16 atoms): 12 s on 4 vCPUs (Intel Xeon).", "r²SCAN single point, 2 runs (16 atoms): 31 s (144 k-points, light settings) and 73 s (32 k-points, spin-polarised) on 4 vCPUs (AMD EPYC).", "r²SCAN single point, 60 runs (spin-polarised): from 22 s (16 atoms, 144 k-points, light settings) to 8.0 min (32 atoms, 72 k-points, light settings) on 16 vCPUs, summing to 1.8 h.", "r²SCAN relaxation, 2 runs (spin-polarised): 79 s (16 atoms, 96 k-points, 7 steps) and 4.4 min (32 atoms, 54 k-points, 6 steps) on 16 vCPUs.", "r²SCAN single point with band energies (16 atoms, 240 k-points, bands at 133 k-points, spin-polarised): 90 s on 16 vCPUs (AMD EPYC).", "Together these used 31 vCPU-hours."]}}